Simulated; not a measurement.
{"formula": "ZnNi4O8", "space_group": "R-3m", "property": "band gap and magnetic moments under pressure", "method": {"name": "r²SCAN+U (U = 2.4 eV on Ni), from cells of slightly less and more volume with the shape and atoms relaxed, at 0 K", "program": "dft", "known_error": "In our tests of r²SCAN on nine mostly stiff crystals without moments, the gap's dE/d ln V was on average 1.0 eV from the measured one and its dE/dP 7 meV per GPa, though a soft crystal's error per GPa can be many times that, and those tests say nothing of a magnet's slopes."}, "notes": ["The remaining notes are on the crystal's structure and ground state.", "In our tests on oxides of divalent Mn or Ni, the gap in r²SCAN with a U was mostly too narrow, by up to 1.8 eV.", "r²SCAN+U can choose the wrong magnetic order, or give one to a crystal that really has none."], "structure": {"cell": {"a": 5.654, "c": 14.815}, "sites": [["Zn", "3a", 0, 0, 0], ["Ni", "3b", 0, 0, 0.5], ["Ni", "9d", 0.5, 0, 0.5], ["O", "6c", 0, 0, 0.2305], ["O", "18h", 0.1539, 0.8461, 0.099]], "relaxed_in": "r²SCAN+U (U = 2.4 eV on Ni)", "starting_structure": "a calculated one from the Alexandria database"}, "values": {"gap_slope_with_pressure_meV_per_GPa": -31.6, "gap_slope_with_log_volume_eV": 3.71, "least_direct_gap_slope_with_log_volume_eV": 3.72, "log_moment_slope_with_log_volume": -0.08, "hydrostatic_bulk_modulus_GPa": 117}, "ground_state": {"method": "r²SCAN+U", "program": "dft", "energy_above_hull_meV_per_atom": 89, "band_gap_eV": 0.29, "magnetic_order": "antiferromagnetic"}, "notes_on_the_results": {"notes": ["With 1% less and more volume (steps of 0.01 in ln V), and the shape and atoms relaxed, in the same magnetic order, the pressure changes by +1.20 and −1.15 GPa, which is a bulk modulus of 117 GPa. Each 1% of volume changes a by 0.20% and c by 0.60%.", "The r²SCAN+U gap changes by −38 meV when squeezed and by +36 meV when stretched, so dE/d ln V is 3.71 eV and dE/dP is −31.6 meV per GPa.", "The gap stays direct, so the least direct gap has nearly the same slope.", "The integral of the spin density's size, which is 0.17 μB per atom, changes by +0.09% when squeezed and by −0.08% when stretched, so d ln m/d ln V is −0.08."]}, "run_times": {"this_property": ["r²SCAN+U relaxation in a fixed cell, 7 runs (26 atoms, 150 k-points, spin-polarised): from 33 s (1 step) to 74 s (4 steps) on 16 vCPUs (AMD EPYC), summing to 6.5 min.", "r²SCAN+U single point with band energies, 3 runs (26 atoms, 150 k-points, bands at 160 k-points, spin-polarised): 61 to 94 s each on 16 vCPUs (AMD EPYC), summing to 3.7 min.", "Together these used 2.7 vCPU-hours."]}}